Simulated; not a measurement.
{"formula": "NiSi", "space_group": "Pnma", "property": "Bader charges", "method": {"name": "r²SCAN, with Bader's analysis of the density", "program": "our DFT code", "known_error": "In our tests on over 100 crystals, our DFT code's and VASP's mean charges of an element differed by 0.01 e in the median, and by about 0.3 e at most, in perchlorates, where our DFT code's match a calculation with all the electrons."}, "notes": ["A Bader charge is not an oxidation state: in a salt it's usually smaller, and in an alloy it also counts how the atoms share the space.", "Our own script averages the atoms' charges, and gives any maximum of the density on a bond between two like atoms of a non-metal or metalloid to those atoms.", "Electrons between the atoms, as in an electride, count as an atom's unless the density has a maximum there."], "caution": "The crystal's structure or ground state is in some doubt; see the notes after the results.", "structure": {"cell": {"a": 5.105, "b": 3.353, "c": 5.559}, "sites": [["Ni", "4c", 0.0079, 0.25, 0.1888], ["Si", "4c", 0.1787, 0.25, 0.584]], "relaxed_in": "r²SCAN", "starting_structure": "a measured one from the Crystallography Open Database"}, "values": {"mean_charges_e": {"Ni": -0.52, "Si": 0.52}, "mean_basin_volumes_Å3": {"Ni": 12.0, "Si": 11.8}}, "ground_state": {"method": "r²SCAN", "program": "our DFT code", "energy_above_hull_meV_per_atom": 0, "magnetic_order": "none"}, "notes_on_the_results": {"notes": ["The remaining notes are on the crystal's structure and ground state.", "Learned potentials relaxed some other structures of this formula and put them higher, and DFT didn't calculate them, so one may still be lower."]}, "run_times": {"this_property": ["Our DFT code, r²SCAN single point with Bader charges (8 atoms, 924 k-points): 83 s on 4 vCPUs (AMD EPYC)."]}}